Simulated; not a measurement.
{"material": "amorphous SiO₂/largely crystalline HfO₂ with an oxide layer of 75% U and 25% Yb", "family": "dipole layers between amorphous silica and largely crystalline hafnia", "design": {"dopant": "U", "codopant": "Yb", "share": 25}, "added_cations_1e14_per_cm2": {"U": 5.44, "Yb": 1.81}, "method": "Learned potentials made this structure. NEP89 quenched the two films, and PET-MAD relaxed them, and then, with every mass set to 25 u, melted the middle of the stack at 5000 K, held it at 3200 K for 4.5 ps, cooled it to 1400 K in 9 ps and then to 100 K, and relaxed it. r²SCAN in VASP at 420 eV (PAW, Γ point, dipole correction) then relaxed it for up to 12 steps, towards 0.12 eV/Å. Atoms tagged 0 stayed where the potentials put them, and those tagged 2 moved as one body. A threshold shift is the vacuum step of a blank, which is the same stack with a layer of HfO₂, less this stack's. The learned potential is poor for open 4f shells, so it melted Lu in place of Yb, and only the DFT relaxation tells the two apart. There Yb is trivalent, with its 4f electrons held in the core, so their levels are left out of the gap. Our DFT code has no PAW file of Eu, Gd or Yb with 4f in the core, so VASP calculated these cells. The undoped ones are our DFT code's.", "check_against_measurements": "This method missed its check: for six elements, differences between mean shifts were 0.32 V off, where 0.25 was allowed and predicting no change gives 0.44. That supports a large change's direction, and not its size. The other quantities are unchecked. No measured shift was compared for U. No measured shift was compared for Yb.", "limits": "There is no silicon channel, gate metal or fixed charge, and the layer was put at the interface by hand. The potentials have no explicit long-range electrostatics. PET-MAD's energies favour large dipoles more than r²SCAN's do, so it probably exaggerates differences between layers. The slab's free faces can set its gap. The melt's height is fixed by an assumed volume for each oxide, which the added thickness mostly repeats.", "note": "This is one small glass. Its step scatters from glass to glass by 0.6 to 1.2 V, depending on the layer, so only the mean of many is a prediction. A state's shares are of its weight inside VASP's PAW spheres, and another division would give other shares.", "zero_of_the_shifts": "The blank only adds HfO₂ to HfO₂, which should shift nothing, yet its vacuum step lies 0.26 ± 0.05 V from that of the stack with no layer, for an unknown cause. So the zero of these shifts is unsure by about that much, and those from the blank were mostly more negative than the measured ones. This layer's mean shift is negative from the blank and positive from the stack with no layer, so the calculation doesn't show which way it moves a threshold.", "threshold_shift_of_all_cells_V": {"mean": -0.079, "standard_error": 0.065, "cells": 127, "mean_from_the_stack_with_no_layer": 0.186}, "r2SCAN": {"vacuum_step_hafnia_less_silica_eV": -1.289, "slab_gap_eV": 0.993, "highest_filled_state_shares": {"O": 0.93, "Si": 0.0, "Hf": 0.07, "U": 0.0, "Yb": 0.0}, "lowest_empty_state_shares": {"O": 0.02, "Si": 0.0, "Hf": 0.0, "U": 0.98, "Yb": 0.0}, "threshold_shift_V": -0.05, "largest_force_left_eV_per_angstrom": 0.323, "dopants": {"U": {"effective_coordination_number": 4.39, "oxygen_bond_angstrom": 2.022, "share_of_its_oxygens_on_Si": 0.21, "share_of_its_oxygens_on_Hf": 0.46}, "Yb": {"effective_coordination_number": 4.73, "oxygen_bond_angstrom": 2.168, "share_of_its_oxygens_on_Si": 0.64, "share_of_its_oxygens_on_Hf": 0.0}}, "Si_O_Si_bridges": 41, "oxygens_on_one_Si": 14, "O_O_bonds": 0}, "structure_from_the_learned_potentials": {"cell_angstrom": [10.5, 10.5, 31.0], "elements": "O Si O O O O Si O O O Si O O O Si O O Si O Si O Si O O O Si O Si Si O Si Si O O O O Si O O O O O Si O O O O O Si Si Si Si O O O O O O O O Si O O Si Si Si O O Si O Si O Hf O O O Hf Hf Hf O O O Hf Hf O O O Hf Hf O O Hf O O O O Hf O O Hf Hf Hf O O O O O O Hf O Hf O O O O O Hf O Hf Hf O Hf O Hf O O O O O O Hf O Hf O O O O O Hf Hf O O O O O O U O U O O O O O O O O O U O O O O O Yb O U O O O U U Yb", "tags": "10101111011001011011101010001011110111000010000100101010010000010110110022222221112212211212111112211222112221112121212121212121221122121211121111111111111111111111111111111", "positions_angstrom": [[9.994, 3.564, 13.91], [9.276, 6.598, 9.157], [1.198, 10.242, 10.524], [2.996, 5.014, 5.44], [8.292, 5.22, 12.802], [9.249, 7.707, 12.745], [0.679, 4.502, 13.218], [9.927, 8.142, 15.163], [1.563, 6.036, 7.171], [8.711, 6.278, 10.592], [0.213, 0.614, 11.458], [9.256, 2.443, 7.724], [2.486, 1.594, 9.164], [3.081, 1.284, 14.611], [8.118, 1.306, 7.613], [0.45, 0.356, 13.062], [6.635, 7.087, 11.982], [5.619, 5.34, 8.711], [3.499, 0.497, 11.586], [2.744, 0.31, 10.195], [8.987, 3.095, 10.415], [3.418, 9.474, 7.694], [0.65, 8.473, 17.85], [8.483, 7.932, 8.638], [1.983, 3.64, 13.599], [4.455, 5.193, 6.143], [5.246, 6.572, 5.78], [1.819, 4.564, 6.507], [6.547, 1.964, 12.997], [4.248, 5.209, 7.801], [1.771, 9.549, 17.256], [0.1, 3.407, 10.552], [0.293, 5.898, 13.922], [0.453, 4.619, 11.588], [0.328, 7.123, 9.103], [3.918, 8.63, 14.118], [0.047, 7.491, 13.773], [3.915, 7.09, 12.008], [0.644, 3.569, 9.011], [4.739, 2.2, 7.857], [10.146, 8.079, 6.729], [4.772, 8.794, 7.118], [8.191, 6.641, 12.066], [6.522, 4.073, 8.192], [7.016, 1.912, 6.579], [3.622, 9.763, 9.297], [6.17, 6.789, 8.239], [6.787, 2.05, 11.399], [5.922, 2.996, 7.101], [5.887, 7.631, 6.865], [8.054, 1.741, 10.445], [8.675, 8.676, 7.213], [0.748, 2.14, 11.294], [8.685, 10.321, 7.262], [9.117, 0.594, 11.028], [0.257, 4.085, 6.404], [2.465, 3.141, 7.028], [7.614, 2.862, 13.761], [2.119, 8.528, 7.547], [7.323, 1.287, 9.028], [10.026, 3.853, 7.858], [3.101, 0.407, 6.961], [5.366, 3.873, 5.841], [5.257, 6.161, 11.778], [0.922, 7.451, 7.61], [8.465, 4.179, 13.989], [1.237, 10.329, 15.95], [9.201, 5.213, 8.258], [3.08, 7.431, 13.428], [5.331, 5.483, 10.276], [3.167, 1.871, 7.709], [7.318, 8.254, 6.375], [9.708, 2.382, 24.03], [8.353, 9.386, 25.491], [3.102, 5.882, 25.501], [8.352, 5.882, 25.492], [9.72, 5.881, 24.024], [7.051, 4.13, 25.13], [9.72, 9.384, 24.022], [9.105, 5.934, 21.841], [5.098, 2.239, 13.639], [9.855, 6.01, 17.481], [1.806, 7.632, 25.131], [7.057, 7.633, 25.122], [4.441, 2.225, 21.926], [8.294, 0.646, 23.541], [5.903, 2.384, 25.559], [3.11, 0.699, 21.396], [5.189, 5.735, 20.024], [3.044, 4.125, 23.55], [1.992, 1.928, 20.382], [1.798, 0.634, 25.138], [5.264, 3.729, 16.127], [9.26, 7.868, 19.502], [6.396, 4.275, 21.125], [8.087, 3.352, 17.347], [5.432, 9.15, 20.185], [0.65, 2.382, 25.56], [5.573, 4.13, 23.746], [5.5, 2.543, 20.244], [1.756, 2.371, 18.485], [4.468, 5.883, 24.028], [0.324, 4.13, 23.748], [5.912, 5.888, 25.55], [10.248, 1.969, 18.011], [9.489, 2.372, 21.981], [3.056, 7.635, 23.546], [5.572, 0.636, 23.746], [4.456, 2.384, 24.037], [1.35, 2.63, 16.205], [0.388, 9.213, 19.842], [1.616, 4.323, 18.654], [5.913, 9.381, 25.552], [1.203, 7.102, 20.353], [5.583, 7.634, 23.734], [9.654, 9.314, 21.825], [7.051, 0.635, 25.129], [3.102, 8.673, 16.985], [4.467, 9.384, 24.03], [9.304, 7.852, 17.145], [3.094, 2.385, 25.519], [8.303, 7.73, 21.3], [8.295, 4.124, 23.542], [8.381, 4.019, 21.372], [0.661, 5.886, 25.555], [4.966, 10.339, 15.773], [3.102, 9.386, 25.502], [1.843, 9.525, 21.198], [0.324, 0.637, 23.747], [3.043, 0.646, 23.551], [2.866, 7.62, 21.423], [4.042, 7.668, 19.83], [1.799, 4.13, 25.137], [8.344, 2.384, 25.51], [5.614, 9.174, 18.092], [0.335, 7.633, 23.738], [4.122, 6.024, 21.795], [8.308, 7.635, 23.537], [8.575, 0.614, 21.416], [0.266, 5.6, 19.172], [4.268, 9.277, 21.906], [0.66, 9.38, 25.553], [4.511, 3.942, 19.36], [7.569, 2.085, 20.39], [9.439, 0.205, 19.641], [5.412, 6.592, 15.458], [5.109, 1.675, 16.384], [8.648, 9.929, 17.031], [6.838, 5.218, 17.025], [7.134, 9.695, 21.149], [1.497, 8.013, 13.231], [5.114, 6.304, 17.914], [6.751, 0.365, 13.35], [5.264, 4.937, 12.798], [7.064, 1.304, 15.954], [1.696, 10.497, 18.591], [7.041, 8.815, 14.998], [9.424, 1.135, 15.075], [5.101, 8.075, 16.575], [6.518, 7.291, 20.573], [7.38, 7.268, 17.063], [3.015, 6.098, 14.299], [9.549, 4.257, 19.829], [3.501, 1.869, 17.491], [4.012, 4.286, 14.238], [4.612, 0.545, 20.025], [8.206, 10.201, 14.936], [7.055, 5.158, 18.887], [7.96, 4.968, 15.312], [6.292, 1.651, 18.318], [8.379, 1.601, 18.075], [1.132, 1.564, 14.686], [4.384, 0.038, 13.393]]}, "structure_after_r2SCAN": {"cell_angstrom": [10.5, 10.5, 31.0], "elements": "O Si O O O O Si O O O Si O O O Si O O Si O Si O Si O O O Si O Si Si O Si Si O O O O Si O O O O O Si O O O O O Si Si Si Si O O O O O O O O Si O O Si Si Si O O Si O Si O Hf O O O Hf Hf Hf O O O Hf Hf O O O Hf Hf O O Hf O O O O Hf O O Hf Hf Hf O O O O O O Hf O Hf O O O O O Hf O Hf Hf O Hf O Hf O O O O O O Hf O Hf O O O O O Hf Hf O O O O O O U O U O O O O O O O O O U O O O O O Yb O U O O O U U Yb", "tags": "10101111011001011011101010001011110111000010000100101010010000010110110022222221112212211212111112211222112221112121212121212121221122121211121111111111111111111111111111111", "positions_angstrom": [[9.817, 3.217, 13.802], [9.276, 6.598, 9.157], [1.135, 10.152, 10.333], [2.996, 5.014, 5.44], [8.107, 4.883, 12.682], [8.997, 7.417, 12.845], [0.556, 4.227, 13.287], [9.65, 7.788, 15.212], [1.563, 6.036, 7.171], [8.65, 6.223, 10.569], [0.184, 0.486, 11.33], [9.256, 2.443, 7.724], [2.486, 1.594, 9.164], [2.924, 0.988, 14.654], [8.118, 1.306, 7.613], [0.526, 0.113, 12.902], [6.473, 6.846, 12.027], [5.619, 5.34, 8.711], [3.33, 0.384, 11.601], [2.68, 0.275, 10.146], [8.967, 3.01, 10.436], [3.418, 9.474, 7.694], [0.365, 8.007, 17.726], [8.483, 7.932, 8.638], [1.814, 3.31, 13.716], [4.455, 5.193, 6.143], [5.246, 6.572, 5.78], [1.819, 4.564, 6.507], [6.38, 1.674, 12.972], [4.248, 5.209, 7.801], [1.486, 9.085, 17.118], [0.085, 3.326, 10.542], [0.024, 5.56, 14.046], [0.434, 4.471, 11.658], [0.328, 7.123, 9.103], [3.646, 8.328, 14.088], [-0.194, 7.152, 13.836], [3.727, 6.875, 11.958], [0.644, 3.569, 9.011], [4.739, 2.2, 7.857], [10.146, 8.079, 6.729], [4.772, 8.794, 7.118], [8.019, 6.365, 12.038], [6.522, 4.073, 8.192], [7.016, 1.912, 6.579], [3.622, 9.763, 9.297], [6.17, 6.789, 8.239], [6.747, 1.887, 11.416], [5.922, 2.996, 7.101], [5.887, 7.631, 6.865], [8.026, 1.663, 10.459], [8.675, 8.676, 7.213], [0.715, 2.012, 11.224], [8.685, 10.321, 7.262], [9.074, 0.484, 11.005], [0.257, 4.085, 6.404], [2.465, 3.141, 7.028], [7.422, 2.537, 13.821], [2.119, 8.528, 7.547], [7.323, 1.287, 9.028], [10.026, 3.853, 7.858], [3.101, 0.407, 6.961], [5.366, 3.873, 5.841], [5.086, 5.958, 11.767], [0.922, 7.451, 7.61], [8.299, 3.863, 13.898], [1.04, 9.945, 15.815], [9.201, 5.213, 8.258], [2.82, 7.146, 13.344], [5.247, 5.385, 10.253], [3.167, 1.871, 7.709], [7.318, 8.254, 6.375], [9.33, 1.876, 23.868], [7.975, 8.88, 25.329], [2.724, 5.375, 25.338], [7.974, 5.375, 25.33], [9.343, 5.374, 23.861], [6.673, 3.623, 24.968], [9.342, 8.877, 23.86], [8.76, 5.433, 21.624], [4.92, 1.939, 13.608], [9.349, 5.493, 17.485], [1.428, 7.125, 24.968], [6.68, 7.126, 24.96], [4.07, 1.729, 21.759], [7.916, 0.14, 23.378], [5.525, 1.878, 25.396], [2.769, 0.187, 21.26], [4.872, 5.244, 19.936], [2.666, 3.618, 23.387], [1.624, 1.41, 20.264], [1.42, 0.128, 24.976], [4.998, 3.301, 16.091], [8.895, 7.459, 19.347], [6.05, 3.741, 20.98], [7.673, 2.92, 17.372], [5.078, 8.637, 20.074], [0.272, 1.876, 25.398], [5.195, 3.623, 23.584], [5.138, 2.029, 20.111], [1.355, 1.842, 18.389], [4.09, 5.376, 23.866], [-0.053, 3.623, 23.585], [5.535, 5.381, 25.388], [9.813, 1.436, 17.779], [9.096, 1.861, 21.833], [2.679, 7.128, 23.384], [5.194, 0.13, 23.584], [4.078, 1.877, 23.875], [0.991, 2.232, 16.149], [0.057, 8.744, 19.736], [1.24, 3.807, 18.547], [5.536, 8.874, 25.39], [0.835, 6.596, 20.226], [5.205, 7.127, 23.572], [9.301, 8.814, 21.674], [6.673, 0.128, 24.967], [2.811, 8.178, 16.878], [4.09, 8.877, 23.868], [8.997, 7.407, 17.178], [2.716, 1.879, 25.356], [7.946, 7.239, 21.177], [7.917, 3.617, 23.379], [8.027, 3.509, 21.233], [0.283, 5.379, 25.392], [4.621, 10.008, 15.856], [2.724, 8.879, 25.34], [1.506, 9.017, 21.05], [-0.054, 0.13, 23.585], [2.665, 0.139, 23.389], [2.51, 7.11, 21.28], [3.696, 7.16, 19.696], [1.422, 3.623, 24.974], [7.967, 1.878, 25.347], [5.376, 8.604, 17.995], [-0.043, 7.126, 23.575], [3.764, 5.515, 21.639], [7.93, 7.128, 23.374], [8.216, 0.109, 21.295], [-0.101, 5.044, 19.124], [3.906, 8.766, 21.758], [0.282, 8.873, 25.391], [4.28, 3.474, 19.173], [7.193, 1.542, 20.228], [9.153, -0.246, 19.54], [5.04, 6.019, 15.343], [4.75, 1.336, 16.276], [8.308, 9.451, 16.96], [6.789, 4.776, 17.023], [6.797, 9.191, 20.985], [1.221, 7.683, 13.217], [4.901, 5.831, 17.815], [6.502, 0.039, 13.237], [5.064, 4.688, 12.728], [6.882, 0.813, 15.895], [1.351, 10.04, 18.445], [6.553, 8.439, 14.927], [9.2, 0.53, 14.75], [4.807, 7.53, 16.478], [6.16, 6.803, 20.49], [7.072, 6.829, 16.852], [2.724, 5.758, 14.115], [9.258, 3.626, 19.721], [3.165, 1.49, 17.492], [3.878, 4.049, 14.212], [4.264, 0.018, 19.896], [7.878, 9.704, 14.832], [6.899, 4.837, 18.899], [7.826, 4.633, 15.251], [5.924, 1.062, 18.182], [7.978, 1.014, 17.964], [0.93, 1.213, 14.597], [4.169, -0.25, 13.345]]}, "run_times": ["melt and quench of 2 cells with the learned potential PET-MAD, 64 runs (173 atoms): 2,969 to 5,810 s each on 4 vCPUs (AMD EPYC, Intel Xeon).", "r²SCAN relaxation in VASP, 127 runs (173 atoms): 1,730 to 6,597 s each on 16 vCPUs (AMD EPYC, Intel Xeon).", "HSE06 single point in VASP, 4 runs (173 atoms): 1,782 to 3,195 s each on 16 vCPUs (AMD EPYC, Intel Xeon).", "r²SCAN relaxation in VASP, with no result as it passed its time limit: 24,004 s on 16 vCPUs (Intel Xeon)."]}